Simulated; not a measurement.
{"material": "La₀.₅Y₀.₅AlO₃/AgTa₀.₂₅Sb₀.₇₅O₃ on La₀.₅Y₀.₅Al₀.₂₅Ga₀.₇₅O₃(001)", "family": "junctions of perovskite oxides", "design": {"substrate": "La0.5Y0.5Al0.25Ga0.75O3", "face": "001", "first": "La0.5Y0.5AlO3", "second": "AgTa0.25Sb0.75O3"}, "junction": "La₀.₅Y₀.₅AlO₃/AgTa₀.₂₅Sb₀.₇₅O₃ on La₀.₅Y₀.₅Al₀.₂₅Ga₀.₇₅O₃(001)", "structure": "perovskite", "substrate": "La₀.₅Y₀.₅Al₀.₂₅Ga₀.₇₅O₃", "face": "(001)", "method": {"program": "dft", "version": "0.2.0 for most permittivities and relaxations of superlattices", "settings": "PAW at 520 eV. Each layer is relaxed in r²SCAN as a strained bulk crystal. Its band edges are those of a dielectric-dependent hybrid, which is PBE0 with its share of exact exchange set once to the inverse of the layer's electronic permittivity in r²SCAN. r²SCAN adds the shifts from a finer k-mesh and from spin–orbit coupling. The potentials at the atoms of an r²SCAN superlattice line up the two layers, whose middles are held while the interfaces relax, and the barriers are the mean of its two interfaces'."}, "check_against_measurements": {"summary": "The barrier for holes was compared with five measured junctions (Schafranek et al., 2011; Treske et al., 2015; Baniecki et al., 2017; Kim et al., 2019; Hoffmann et al., 2026), which are too few for a verdict. Two of the five are photoemission values that their authors think 0.3 and 0.4 eV too small, and two more junctions were left out since laboratories disagree. Its mean error was 0.58 eV in a value, more than the measured values' mean size of 0.34 eV, and 0.43 eV in a change between two junctions, which beats predicting no change (0.73 eV) only through one of the five. Two barriers calculated as 1.1 eV were measured as 0.16 and 0.30 eV, and one calculated as −0.54 eV as 0.15 eV. HSE06, which hadn't been chosen beforehand, did better on the same five, with 0.37 eV in a value and 0.16 eV in a change. The barrier for electrons did worse than predicting no change, with a mean error of 1.2 eV on six junctions, whose values were derived from valence offsets and gaps, or from tunnelling fits that their authors call underestimates (Kim et al., 2017 and 2019; Cho et al., 2021). Alloys and the gaps are unchecked.", "properties": {"barrier for holes": {"bar": "missed, with too few cases, an error in a change of 0.43 eV, against a bar of 0.35 and 0.73 for predicting no change, and an error in a value of 0.58 eV, against a bar of 0.17", "least_change_taken_as_resolved": "0.75 eV"}}, "failed": {"barrier for electrons": "an error in a change of 0.83 eV, against a bar of 0.13 and 0.27 for predicting no change"}}, "warnings": "An alloy is one small ordered cell, the interfaces are undoped, and the atoms don't vibrate. Whether a layer could be grown, or would relax its strain, separate or take another structure, is untested. Each bulk layer keeps a centre of inversion, so a ferroelectric is calculated unpolarised. The superlattice's free planes can polarise. In five junctions with a titanate, barring their moves in the plane changed the r²SCAN line-up by up to 0.05 eV. Relaxed in the DFT code's r²SCAN, eleven alloys' lattice constants lay from 0.1% below to 0.8% above the interpolated ones, so an alloy's strains can be out by that much. Two B cations in equal amounts are in rock-salt order, whose gap may be far from a random alloy's. The layers share an AO plane at one interface and a BO₂ plane at the other, and the barriers are the mean of the two. Those planes leave no charge even where the cations' valences differ, so any electron gas is left out.", "definitions": "The barrier for electrons is the second layer's conduction edge less the first's, and that for holes is the first's valence edge less the second's. Of the four methods, the last is the result, and the only one that the check against measurements speaks of. The substrate only sets the lattice in the plane. Strain is positive under tension, against a lattice that in an alloy is interpolated linearly between calculated ones.", "barriers_from_the_first_layer_into_the_second_eV": {"r²SCAN": {"electrons": -3.414, "holes": -0.262}, "HSE06": {"electrons": -3.464, "holes": -0.135}, "dielectric-dependent hybrid": {"electrons": -3.63, "holes": -0.455}, "that hybrid with spin–orbit coupling": {"electrons": -3.629, "holes": -0.522}}, "calculated_alignment": "straddling (type I)", "layers": [{"material": "La₀.₅Y₀.₅AlO₃", "is_an_ordered_model_of_an_alloy": true, "strains_along_the_cell_vectors_in_the_plane_percent": [1.98, 1.98], "principal_strains_in_the_plane_percent": [1.98, 1.98], "strain_along_the_growth_percent": -1.42, "mean_bonds_A": {"Al–O": 1.923}, "mean_B_O_B_angles_degrees": {"in the plane": 160.5, "across the plane": 156.5}, "electronic_permittivity_r2scan": 4.12, "share_of_exact_exchange": 0.243, "orbitals_of_the_edges_r2scan": {"valence": {"O 2p": 0.94, "La 5p": 0.012, "La 5d": 0.033, "Y 4d": 0.008}, "conduction": {"O 2s": 0.043, "O 2p": 0.082, "La 5d": 0.47, "La 4f": 0.043, "Y 4d": 0.358}}, "gap_eV": {"r²SCAN": 4.866, "HSE06": 5.878, "dielectric-dependent hybrid": 6.57, "that hybrid with spin–orbit coupling": 6.57}, "structure_before_relaxing_A": {"symbols": ["O", "O", "O", "O", "O", "O", "O", "O", "O", "O", "O", "O", "Al", "Al", "Al", "Al", "La", "Y", "La", "Y"], "cell": [[5.407, 0.0, 0.0], [0.0, 5.407, 0.0], [0.0, 0.0, 7.409306]], "positions": [[1.216575, 1.486925, -0.185261], [3.920075, 1.216575, 0.185261], [1.486925, 4.190425, -0.185261], [4.190425, 3.920075, 0.185261], [0.270308, 0.0, 1.852326], [2.433192, 2.7035, 1.852326], [1.216575, 1.486925, 3.889914], [3.920075, 1.216575, 3.519392], [1.486925, 4.190425, 3.889914], [4.190425, 3.920075, 3.519392], [-0.270308, 0.0, 5.556979], [2.973808, 2.7035, 5.556979], [0.0, 0.0, 0.0], [2.7035, 2.7035, 0.0], [0.0, 0.0, 3.704653], [2.7035, 2.7035, 3.704653], [2.7035, 0.0, 1.852326], [0.0, 2.7035, 1.852326], [2.7035, 0.0, 5.556979], [0.0, 2.7035, 5.556979]]}, "structure_after_relaxing_A": {"symbols": ["O", "O", "O", "O", "O", "O", "O", "O", "O", "O", "O", "O", "Al", "Al", "Al", "Al", "La", "Y", "La", "Y"], "cell": [[5.407, 0.0, 0.0], [0.0, 5.407, 0.0], [0.0, 0.0, 7.390697]], "positions": [[1.184049, 1.523723, 7.088733], [3.944026, 1.237632, 0.222114], [1.462974, 4.169368, 7.168583], [4.222951, 3.883277, 0.301965], [0.314217, 0.160734, 1.847674], [2.288866, 2.682339, 1.847674], [1.184049, 1.523723, 3.997313], [3.944026, 1.237632, 3.473234], [1.462974, 4.169368, 3.917463], [4.222951, 3.883277, 3.393384], [5.092783, -0.160734, 5.543023], [3.118134, 2.724661, 5.543023], [-0.0, -0.0, -0.0], [2.7035, 2.7035, -0.0], [-0.0, -0.0, 3.695349], [2.7035, 2.7035, 3.695349], [2.727789, -0.117999, 1.847674], [-0.021272, 2.50973, 1.847674], [2.679211, 0.117999, 5.543023], [0.021272, 2.89727, 5.543023]]}}, {"material": "AgTa₀.₂₅Sb₀.₇₅O₃", "is_an_ordered_model_of_an_alloy": true, "strains_along_the_cell_vectors_in_the_plane_percent": [-2.21, -2.21], "principal_strains_in_the_plane_percent": [-2.21, -2.21], "strain_along_the_growth_percent": 1.5, "mean_bonds_A": {"Ta–O": 1.977, "Sb–O": 1.977}, "mean_B_O_B_angles_degrees": {"in the plane": 153.8, "across the plane": 163.7}, "electronic_permittivity_r2scan": 5.1, "share_of_exact_exchange": 0.196, "orbitals_of_the_edges_r2scan": {"valence": {"O 2p": 0.387, "Ag 4d": 0.607}, "conduction": {"O 2s": 0.251, "O 2p": 0.217, "Ta 6s": 0.032, "Ta 5d": 0.006, "Sb 5s": 0.306, "Ag 5s": 0.172, "Ag 4d": 0.012}}, "gap_eV": {"r²SCAN": 1.19, "HSE06": 2.279, "dielectric-dependent hybrid": 2.485, "that hybrid with spin–orbit coupling": 2.419}, "structure_before_relaxing_A": {"symbols": ["O", "O", "O", "O", "O", "O", "O", "O", "O", "O", "O", "O", "Ta", "Sb", "Sb", "Sb", "Ag", "Ag", "Ag", "Ag"], "cell": [[5.407, 0.0, 0.0], [0.0, 5.407, 0.0], [0.0, 0.0, 7.925394]], "positions": [[1.216575, 1.486925, -0.198114], [3.920075, 1.216575, 0.198114], [1.486925, 4.190425, -0.198114], [4.190425, 3.920075, 0.198114], [0.270378, 0.0, 1.981349], [2.433122, 2.7035, 1.981349], [1.486925, 1.216575, 4.160811], [4.190425, 1.486925, 3.764583], [1.216575, 3.920075, 4.160811], [3.920075, 4.190425, 3.764583], [-0.270378, 0.0, 5.944046], [2.973878, 2.7035, 5.944046], [0.0, 0.0, 0.0], [2.7035, 2.7035, 0.0], [0.0, 0.0, 3.962697], [2.7035, 2.7035, 3.962697], [2.7035, 0.0, 1.981349], [0.0, 2.7035, 1.981349], [2.7035, 0.0, 5.944046], [0.0, 2.7035, 5.944046]]}, "structure_after_relaxing_A": {"symbols": ["O", "O", "O", "O", "O", "O", "O", "O", "O", "O", "O", "O", "Ta", "Sb", "Sb", "Sb", "Ag", "Ag", "Ag", "Ag"], "cell": [[5.407, 0.0, 0.0], [0.0, 5.407, 0.0], [-0.007225, 0.067154, 7.93707]], "positions": [[1.095788, 1.678943, 7.740978], [3.791894, 1.099689, 0.18123], [1.607881, 4.374465, 7.75584], [4.303987, 3.795212, 0.196092], [0.255844, 0.021323, 1.989969], [2.391116, 2.706116, 1.988449], [1.652804, 1.083022, 4.191477], [4.35381, 1.688617, 3.753743], [1.045965, 3.785537, 4.183327], [3.746971, 4.391132, 3.745593], [5.143931, 0.045832, 5.947101], [3.008659, 2.768038, 5.94862], [0.0, -0.0, -0.0], [2.7035, 2.7035, -0.0], [-0.003613, 0.033577, 3.968535], [2.699887, 2.737077, 3.968535], [2.677306, 0.034102, 1.971796], [0.008268, 2.729326, 1.970238], [2.722469, 0.033052, 5.965273], [-0.015493, 2.744829, 5.966832]]}}], "superlattice": {"thicknesses_A": {"AgTa₀.₂₅Sb₀.₇₅O₃": 21.8, "La₀.₅Y₀.₅AlO₃": 24.0}, "atoms_held": [1, 3, 6, 8, 11, 14, 17, 20, 23, 26, 29, 31, 34, 36, 39, 42, 45, 48, 51, 53, 56, 59, 63, 66, 70, 73, 76, 79, 82, 85, 89, 92, 95, 98, 102, 105, 108, 111, 115, 118], "structure_before_relaxing_A": {"symbols": ["O", "O", "O", "O", "O", "O", "O", "O", "O", "O", "O", "O", "O", "O", "O", "O", "O", "O", "O", "O", "O", "O", "O", "O", "O", "O", "O", "O", "O", "O", "O", "O", "O", "Ta", "Ta", "Ta", "Sb", "Sb", "Sb", "Sb", "Sb", "Sb", "Sb", "Sb", "Ag", "Ag", "Ag", "Ag", "Ag", "Ag", "Ag", "Ag", "Ag", "Ag", "Ag", "O", "O", "O", "O", "O", "O", "O", "O", "O", "O", "O", "O", "O", "O", "O", "O", "O", "O", "O", "O", "O", "O", "O", "O", "O", "O", "O", "O", "O", "O", "O", "O", "O", "O", "O", "O", "O", "O", "O", "Al", "Al", "Al", "Al", "Al", "Al", "Al", "Al", "Al", "Al", "Al", "Al", "Al", "La", "La", "La", "Y", "Y", "Y", "La", "La", "La", "La", "Y", "Y", "Y"], "cell": [[5.407, 0.0, 0.0], [0.0, 5.407, 0.0], [-0.019869, 0.184674, 45.846708]], "positions": [[1.083144, 1.796462, 45.650616], [1.095788, 1.678943, 7.740978], [1.088563, 1.746097, 15.678048], [3.784669, 1.166843, 8.1183], [3.777444, 1.233997, 16.05537], [1.595237, 4.491984, 45.665478], [1.607881, 4.374465, 7.75584], [1.600656, 4.441619, 15.69291], [4.296762, 3.862366, 8.133162], [4.289537, 3.92952, 16.070232], [0.255844, 0.021323, 1.989969], [0.248619, 0.088477, 9.927039], [0.241394, 0.155631, 17.864109], [2.391116, 2.706116, 1.988449], [2.383891, 2.77327, 9.925519], [2.376666, 2.840424, 17.862589], [1.652804, 1.083022, 4.191477], [1.645579, 1.150176, 12.128547], [1.638354, 1.21733, 20.065617], [4.35381, 1.688617, 3.753743], [4.346585, 1.755771, 11.690813], [4.33936, 1.822925, 19.627883], [1.045965, 3.785537, 4.183327], [1.03874, 3.852691, 12.120397], [1.031515, 3.919845, 20.057467], [3.746971, 4.391132, 3.745593], [3.739746, 4.458286, 11.682663], [3.732521, 4.52544, 19.619733], [5.143931, 0.045832, 5.947101], [5.136706, 0.112986, 13.884171], [3.008659, 2.768038, 5.94862], [3.001434, 2.835192, 13.88569], [2.994209, 2.902346, 21.82276], [0.0, -0.0, 0.0], [5.399775, 0.067154, 7.93707], [5.39255, 0.134308, 15.87414], [2.696275, 2.770654, 7.93707], [2.68905, 2.837808, 15.87414], [5.403387, 0.033577, 3.968535], [5.396162, 0.100731, 11.905605], [5.388937, 0.167885, 19.842675], [2.699887, 2.737077, 3.968535], [2.692662, 2.804231, 11.905605], [2.685437, 2.871385, 19.842675], [2.677306, 0.034102, 1.971796], [2.670081, 0.101256, 9.908866], [2.662856, 0.16841, 17.845936], [0.008268, 2.729326, 1.970238], [0.001043, 2.79648, 9.907308], [-0.006182, 2.863634, 17.844378], [2.722469, 0.033052, 5.965273], [2.715244, 0.100206, 13.902343], [5.391507, 2.744829, 5.966832], [5.384282, 2.811983, 13.903902], [5.377057, 2.879137, 21.840972], [1.16418, 1.708396, 23.372653], [1.16418, 1.708396, 30.76335], [1.16418, 1.708396, 38.154047], [3.924157, 1.422306, 23.896731], [3.924157, 1.422306, 31.287428], [3.924157, 1.422306, 38.678125], [3.944026, 1.237632, 0.222114], [1.443105, 4.354042, 23.452503], [1.443105, 4.354042, 30.8432], [1.443105, 4.354042, 38.233897], [4.203082, 4.067951, 23.976582], [4.203082, 4.067951, 31.367279], [4.203082, 4.067951, 38.757976], [4.222951, 3.883277, 0.301965], [0.294348, 0.345408, 25.522291], [0.294348, 0.345408, 32.912988], [0.294348, 0.345408, 40.303685], [2.268997, 2.867012, 25.522291], [2.268997, 2.867012, 32.912988], [2.268997, 2.867012, 40.303685], [1.16418, 1.708396, 27.67193], [1.16418, 1.708396, 35.062627], [1.16418, 1.708396, 42.453324], [3.924157, 1.422306, 27.147851], [3.924157, 1.422306, 34.538548], [3.924157, 1.422306, 41.929245], [1.443105, 4.354042, 27.59208], [1.443105, 4.354042, 34.982777], [1.443105, 4.354042, 42.373474], [4.203082, 4.067951, 27.068001], [4.203082, 4.06795, 34.458698], [4.203082, 4.067951, 41.849395], [5.072914, 5.43094, 21.826943], [5.072914, 5.43094, 29.21764], [5.072914, 5.43094, 36.608337], [5.072914, 5.43094, 43.999034], [3.098265, 2.909335, 29.21764], [3.098265, 2.909334, 36.608337], [3.098265, 2.909335, 43.999034], [5.387131, 0.184674, 23.674617], [5.387131, 0.184674, 31.065314], [5.387131, 0.184674, 38.456011], [2.683631, 2.888174, 23.674617], [2.683631, 2.888174, 31.065314], [2.683631, 2.888173, 38.456011], [2.7035, 2.7035, -0.0], [5.387131, 0.184674, 27.369966], [5.387131, 0.184674, 34.760663], [5.387131, 0.184674, 42.15136], [2.683631, 2.888174, 27.369966], [2.683631, 2.888173, 34.760663], [2.683631, 2.888174, 42.15136], [2.70792, 5.473674, 25.522291], [2.70792, 5.473674, 32.912988], [2.70792, 5.473674, 40.303685], [5.365859, 2.694404, 25.522291], [5.365859, 2.694404, 32.912988], [5.365859, 2.694404, 40.303685], [2.659342, 0.302672, 21.826943], [2.659342, 0.302672, 29.21764], [2.659342, 0.302672, 36.608337], [2.659342, 0.302672, 43.999034], [0.001403, 3.081944, 29.21764], [0.001403, 3.081943, 36.608337], [0.001403, 3.081943, 43.999034]]}, "structure_after_relaxing_A": {"symbols": ["O", "O", "O", "O", "O", "O", "O", "O", "O", "O", "O", "O", "O", "O", "O", "O", "O", "O", "O", "O", "O", "O", "O", "O", "O", "O", "O", "O", "O", "O", "O", "O", "O", "Ta", "Ta", "Ta", "Sb", "Sb", "Sb", "Sb", "Sb", "Sb", "Sb", "Sb", "Ag", "Ag", "Ag", "Ag", "Ag", "Ag", "Ag", "Ag", "Ag", "Ag", "Ag", "O", "O", "O", "O", "O", "O", "O", "O", "O", "O", "O", "O", "O", "O", "O", "O", "O", "O", "O", "O", "O", "O", "O", "O", "O", "O", "O", "O", "O", "O", "O", "O", "O", "O", "O", "O", "O", "O", "O", "Al", "Al", "Al", "Al", "Al", "Al", "Al", "Al", "Al", "Al", "Al", "Al", "Al", "La", "La", "La", "Y", "Y", "Y", "La", "La", "La", "La", "Y", "Y", "Y"], "cell": [[5.407, 0.0, 0.0], [0.0, 5.407, 0.0], [-0.019869, 0.184674, 45.846708]], "positions": [[1.190647, 1.681252, 45.504222], [1.095788, 1.678943, 7.740978], [1.090802, 1.749204, 15.691994], [3.784669, 1.166843, 8.1183], [3.78687, 1.246967, 16.070571], [1.406424, 4.28181, 45.56247], [1.607881, 4.374465, 7.75584], [1.599708, 4.443042, 15.662067], [4.296762, 3.862366, 8.133162], [4.288238, 3.935527, 16.046278], [0.346172, 0.027187, 2.067533], [0.248619, 0.088477, 9.927039], [0.25261, 0.097291, 17.845283], [2.359114, 2.690128, 1.978739], [2.383891, 2.77327, 9.925519], [2.37154, 2.921257, 17.842935], [1.64047, 1.098171, 4.245284], [1.645579, 1.150176, 12.128547], [1.663627, 1.216597, 19.989297], [4.351273, 1.679419, 3.725225], [4.346585, 1.755771, 11.690813], [4.347286, 1.824757, 19.525477], [1.048951, 3.804193, 4.221737], [1.03874, 3.852691, 12.120397], [1.110269, 3.990467, 20.146456], [3.768242, 4.391996, 3.705039], [3.739746, 4.458286, 11.682663], [3.708607, 4.576401, 19.682964], [5.113351, 0.048035, 5.975095], [5.136706, 0.112986, 13.884171], [3.019853, 2.785687, 5.93834], [3.001434, 2.835192, 13.88569], [2.983425, 2.856775, 21.744804], [-0.030757, 0.013596, 0.191295], [5.399775, 0.067154, 7.93707], [5.394534, 0.132843, 15.854213], [2.696275, 2.770654, 7.93707], [2.691723, 2.843123, 15.858926], [5.40318, 0.042823, 4.030531], [5.396162, 0.100731, 11.905605], [5.399595, 0.175845, 19.804486], [2.687693, 2.742438, 3.923583], [2.692662, 2.804231, 11.905605], [2.707749, 2.876185, 19.804164], [2.718206, 0.065904, 1.931058], [2.670081, 0.101256, 9.908866], [2.674723, 0.165679, 17.814997], [-0.003272, 2.746452, 1.907993], [0.001043, 2.79648, 9.907308], [0.012092, 2.881398, 17.822956], [2.713651, 0.025026, 5.964033], [2.715244, 0.100206, 13.902343], [5.381025, 2.740091, 5.964244], [5.384282, 2.811983, 13.903902], [5.398572, 2.852431, 22.01536], [1.363419, 1.493524, 23.542658], [1.16418, 1.708396, 30.76335], [1.164055, 1.708135, 38.159269], [4.008038, 1.480181, 23.915686], [3.924157, 1.422306, 31.287428], [3.926514, 1.423164, 38.678047], [3.866884, 1.224573, 0.167804], [1.38984, 4.262927, 23.576757], [1.443105, 4.354042, 30.8432], [1.440738, 4.350271, 38.234877], [4.062993, 4.193972, 23.93724], [4.203082, 4.067951, 31.367279], [4.201156, 4.068101, 38.75632], [4.152711, 3.896549, 0.163313], [0.253105, 0.313054, 25.568717], [0.294348, 0.345408, 32.912988], [0.296013, 0.338728, 40.289169], [2.302246, 2.851473, 25.571206], [2.268997, 2.867012, 32.912988], [2.272584, 2.868844, 40.30015], [1.163013, 1.708278, 27.679383], [1.16418, 1.708396, 35.062627], [1.159737, 1.701224, 42.430662], [3.922846, 1.413515, 27.193499], [3.924157, 1.422306, 34.538548], [3.926922, 1.416164, 41.912796], [1.456758, 4.358288, 27.610798], [1.443105, 4.354042, 34.982777], [1.436209, 4.349683, 42.365166], [4.225349, 4.043203, 27.093422], [4.203082, 4.06795, 34.458698], [4.210466, 4.063423, 41.854452], [5.14833, 5.645228, 21.747095], [5.074602, 5.426353, 29.231071], [5.072914, 5.43094, 36.608337], [5.084609, 5.464367, 43.968723], [3.097058, 2.911526, 29.233835], [3.098265, 2.909334, 36.608337], [3.091078, 2.882269, 43.985305], [5.41234, 0.151386, 23.727796], [5.387131, 0.184674, 31.065314], [5.387664, 0.183189, 38.446395], [2.669224, 2.841344, 23.735077], [2.683631, 2.888174, 31.065314], [2.684357, 2.88748, 38.45026], [2.684611, 2.722029, 0.101474], [5.379975, 0.183688, 27.393428], [5.387131, 0.184674, 34.760663], [5.392113, 0.185872, 42.116896], [2.698003, 2.890074, 27.394966], [2.683631, 2.888173, 34.760663], [2.679572, 2.87739, 42.148123], [2.684295, 5.508476, 25.566152], [2.70792, 5.473674, 32.912988], [2.708796, 5.469124, 40.294096], [5.381105, 2.715657, 25.503592], [5.365859, 2.694404, 32.912988], [5.369863, 2.692298, 40.282373], [2.687882, 0.127348, 22.027418], [2.660107, 0.304213, 29.228061], [2.659342, 0.302672, 36.608337], [2.661753, 0.286518, 43.996753], [0.001099, 3.08005, 29.205744], [0.001403, 3.081943, 36.608337], [-0.024553, 3.071156, 43.944778]]}}, "run_times": ["r²SCAN relaxation of a strained layer in the DFT code, 4 runs (20 atoms): 53 to 127 s each on 16 vCPUs (Intel Xeon).", "r²SCAN bands and permittivity of a strained layer in the DFT code, 2 runs (20 atoms): 95 to 164 s each on 16 vCPUs (Intel Xeon).", "r²SCAN, HSE06, dielectric-dependent hybrid and spin–orbit levels of a strained layer in the DFT code, 2 runs (20 atoms): 135 to 195 s each on 16 vCPUs (Intel Xeon).", "r²SCAN relaxation of the superlattice (120 atoms): 352 s on 16 vCPUs (Intel Xeon)."]}